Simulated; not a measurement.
{"formula": "SrZn2P2", "space_group": "P-3m1", "property": "lattice thermal conductivity", "of": {"temperature_K": 600}, "method": {"name": "the phonons' Boltzmann equation with three-phonon, four-phonon and isotope scattering, and wave-like tunnelling between branches, on forces from r²SCAN", "program": "The DFT code, phono3py 4.13 and FourPhonon 1.3, with our own scripts for the force constants", "known_error": "In our tests near 300 K, some in PBEsol, crystals that were too anharmonic for this method or had imaginary modes came out at 0.3 to 4 times the measured value."}, "notes": ["The crystal is taken as perfectly ordered, and any mixing of its elements on one kind of site, as in a solid solution, would usually lower the conductivity, and greatly if their masses differ widely.", "Wavevectors q are in the reciprocal axes of the conventional cell."], "caution": "Some of these results are doubtful; see the notes after them.", "values": {"conductivity_W_per_m_K": null}, "structure": {"cell": {"a": 4.08, "c": 7.103}, "sites": [["Sr", "1a", 0, 0, 0], ["Zn", "2d", "1/3", "2/3", 0.3708], ["P", "2d", "1/3", "2/3", 0.7243]], "relaxed_in": "r²SCAN", "starting_structure": "a calculated one from the Materials Project"}, "ground_state": {"method": "r²SCAN", "program": "dft", "energy_above_hull_meV_per_atom": 0, "magnetic_order": "none"}, "notes_on_the_results": {"notes": ["The conductivity isn't settled, since in displacements as large as thermal motion's at 600 K the cubic forces are 30.0% of the harmonic ones, and we trust force constants of the lattice at rest only up to 30%. Its phonons' widths are on average 4.7% of their frequencies. The fitted force constants give no imaginary phonon.", "The solution itself came to 3.61 W/(m K), as a mean over directions. That and the figures below may be far off, and count as no values. In our tests, crystals that were too anharmonic mostly came out at 0.4 to 0.9 times their measured conductivities, but CuI at 4 times. The force constants were fitted to the forces in 114 randomly displaced supercells, with Born charges found by perturbation theory with r²SCAN.", "By direction, the solution came to 4.04 W/(m K) in the plane of a and b, and 2.76 along c.", "The heat capacity is 1.98 MJ/(m³ K). In displacements as large as classical thermal motion's, the cubic forces are 30% of the harmonic ones. The strongest bonds set that figure, which says little of a loosely held atom. Over all the modes, most of which carry little heat, the phonons' widths are on average 4.7% of their frequencies. Four-phonon collisions make 20% of the scattering of those that carry the heat.", "Half of the heat is carried by phonons below 68 cm⁻¹, and nine tenths below 107, in a spectrum that reaches 320 and whose widest gap runs from 181 to 217. Half is carried by free paths of over 23 nm, in modes that hold 1.3% of the heat capacity. Half is carried by phonons that are faster than 2.7 km/s, and half by those that live longer than 8.5 ps. These medians follow whichever modes still carry the heat, so more scattering can raise them.", "By frequency, in steps of 20 cm⁻¹ from zero, the shares of the heat are 7, 18, 17, 21, 22, 8 and 2%, with 4% above 140. By branch, counted from the lowest at each wavevector, the first 6 carry 30, 24, 28, 5, 6 and 0%, and the other 9 together 6%.", "These are the 8 modes with the largest shares of the heat on this mesh of 2,601 wavevectors, each with its number of equivalent wavevectors, its frequency, speed and lifetime, and their joint share: branch 3 at q = (1/17, 0, 0), ×6, 31 cm⁻¹, 5.6 km/s, 18 ps, 2.8%; branch 2 at q = (1/17, 0, 0), ×6, 19 cm⁻¹, 3.4 km/s, 47 ps, 2.7%; branch 3 at q = (0, 1/17, 1/9), ×6, 38 cm⁻¹, 4.9 km/s, 24 ps, 2.4%; branch 1 at q = (1/17, 0, 0), ×6, 16 cm⁻¹, 3.0 km/s, 55 ps, 2.4%; branch 3 at q = (0, 0, 1/9), ×2, 28 cm⁻¹, 5.3 km/s, 38 ps, 1.8%; branch 3 at q = (1/17, 1/17, 1/9), ×12, 58 cm⁻¹, 5.1 km/s, 9.2 ps, 1.7%; branch 3 at q = (2/17, 1/17, 0), ×12, 78 cm⁻¹, 4.8 km/s, 11 ps, 1.6%; branch 3 at q = (1/17, 2/17, 1/9), ×12, 80 cm⁻¹, 4.6 km/s, 12 ps, 1.5%. The modes nearest Γ also stand for the longer waves that the mesh misses, so their shares, and those of the lowest frequencies, depend on the mesh. The four-phonon rates are sampled at random, so the lifetime and share of a mode that is scattered mostly that way can be far off.", "It would be 28% higher without four-phonon scattering, 2% higher with one isotope of each element, and 1% lower by relaxation times, which treat every collision as resisting the flow. Tunnelling between modes gives 4% of it, or 0.16 W/(m K), which is left out of the shares of the heat above. Our own correction for the longest sound waves, which phono3py's mesh samples poorly, gives 8% of the conductivity. In grains of 100 nm, whose walls scatter every phonon, it is 2.71 W/(m K), or 75% as much. Of the heat in those grains, tunnelling aside, half is carried below 76 cm⁻¹ and nine tenths below 114, and the lowest three branches carry 77%. With the bulk crystal's tunnelling, the conductivity within such a grain is 3.09 W/(m K) along a, 3.09 along b and 1.95 along c. Tunnelling isn't calculated again for the mean values without four-phonon scattering, with one isotope of each element and in grains, but is held at 0.16 W/(m K).", "By the fitted force constants, the lowest optical mode at Γ is 86 cm⁻¹, moving the atoms mostly perpendicular to c, with 77% of its kinetic energy on Zn and 23% on P; and the lowest mode of the waves that double the cell, at A, is 49 cm⁻¹, moving the atoms mostly perpendicular to c, with 40% of its kinetic energy on Zn, 38% on Sr and 21% on P.", "At 600 K its phonons are strongly damped. Heat then also shifts their frequencies, which is left out, and can change the value by a third or more.", "A separate calculation of its harmonic spectrum, by frozen waves, found no imaginary mode at its own wavevectors.", "The remaining notes are on the crystal's structure and ground state.", "At its size, the gap in r²SCAN is typically 20 to 40% too narrow, by our tests, and can be under half the real one."]}, "run_times": {"this_property": ["Drawing of randomly displaced supercells: 1 s on 4 vCPUs (AMD EPYC).", "r²SCAN single point, 112 runs: from 8 s (20 atoms, 2×2×2 k-mesh) to 30 s (30 atoms, 12 k-points) on 4 vCPUs (AMD EPYC), summing to 33 min.", "r²SCAN single point, 6 runs (30 atoms): from 10 s (18 k-points) to 17 s (36 k-points) on 16 vCPUs (AMD EPYC), summing to 82 s.", "r²SCAN DFPT permittivity and Born charges with their ground state (5 atoms, 243 k-points, 1,125-point k-mesh for the density and further k-points of its own for the field's response): 59 s on 4 vCPUs (AMD EPYC).", "phono3py and FourPhonon, phonon Boltzmann transport with three-phonon scattering and randomly sampled four-phonon processes, after a fit of force constants to given forces (5 atoms, 2,601 three-phonon q-points): 2.8 min on 16 vCPUs (AMD EPYC).", "Together these used 3.4 vCPU-hours."]}}